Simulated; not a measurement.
{"series": "Loss of CNMe from MCp(CO)(CNMe) as a neutral molecule, in the gas", "what_changes": "the central atom, M", "about": "These values are gathered from the members' own records, and the series may have further members that aren't given here. A pair of members is compared in the methods that have both. The methods disagree on it if two put it in opposite orders, each by more than any stated margin, and it's otherwise too close to tell if one is within that margin. Signs are counted likewise. A percentage is null where the mean size is within the margin. Agreement between methods doesn't show that they're right.", "quantities": [{"quantity": "the reaction's enthalpy at 298 K, in kJ/mol", "methods_and_checks": ["Single points, in Gaussian bases, on PBE0-D3(BJ) structures, with shared vibrational and spin–orbit terms. CCSD(T) is in a triple-zeta basis, with MP2's correction to quadruple zeta. A member may never have been made. The check that follows covers only the members that are marked as within it. On 25 measured binding enthalpies of neutral ligands (mostly CO on transition metals, and amines and ethers on group 13), ωB97M-V is off by a mean of 13 kJ/mol (12%), and misses the marks that were set beforehand."], "members": [{"member": "CoCp(CO)(CNMe)", "note": "It's within the check. ωB97M-V's reaction energy is 68 kJ/mol below CCSD(T)'s 190 (both electronic), so the main value is unsure. CCSD(T) is unsure for CoCp(CO)(CNMe), whose T1 diagnostic is 0.041. CCSD(T) is unsure for CoCp(CO), whose T1 diagnostic is 0.040. Its own record has more doubts.", "ωB97M-V": 112.3, "PBE0-D3(BJ)": 132.6, "r²SCAN-D4": 183.1, "ωB97M(2)": 296.7, "CCSD(T)": 180.7}, {"member": "RhCp(CO)(CNMe)", "note": "The DFT code warned of RhCp(CO) in r²SCAN-D4 (changed spin), so that method's value is less sure. In ωB97M-V the triplet of RhCp(CO) is only 9 kJ/mol higher, which is too little to be sure of its spin.", "ωB97M-V": 213.8, "PBE0-D3(BJ)": 239.3, "r²SCAN-D4": 248.3, "ωB97M(2)": 241.2, "CCSD(T)": 233.8}, {"member": "IrCp(CO)(CNMe)", "note": "In ωB97M-V the broken-symmetry singlet (a mixture of spins, with ⟨S²⟩ = 0.63 in ωB97M-V) of IrCp(CO) is only 8 kJ/mol higher, which is too little to be sure of its spin.", "ωB97M-V": 270.7, "PBE0-D3(BJ)": 296.1, "r²SCAN-D4": 295.5, "ωB97M(2)": 300.9, "CCSD(T)": 289.9}], "agreement": {"margin": 4.0, "all methods": {"on_each_member's_sign": {"agree": 3, "disagree": 0}, "on_each_pair's_order": {"agree": 2, "disagree": 1}}, "PBE0-D3(BJ) against ωB97M-V": {"on_each_member's_sign": {"agree": 3, "disagree": 0}, "on_each_pair's_order": {"agree": 3, "disagree": 0}, "mean_difference": 23.7, "mean_absolute_difference_as_percent_of_the_mean_size": 11.9, "mean_absolute_difference_in_changes_between_members_as_percent_of_their_mean_size": 3.3}, "r²SCAN-D4 against ωB97M-V": {"on_each_member's_sign": {"agree": 3, "disagree": 0}, "on_each_pair's_order": {"agree": 3, "disagree": 0}, "mean_difference": 43.4, "mean_absolute_difference_as_percent_of_the_mean_size": 21.8, "mean_absolute_difference_in_changes_between_members_as_percent_of_their_mean_size": 29.0}, "ωB97M(2) against ωB97M-V": {"on_each_member's_sign": {"agree": 3, "disagree": 0}, "on_each_pair's_order": {"agree": 2, "disagree": 1}, "mean_difference": 80.7, "mean_absolute_difference_as_percent_of_the_mean_size": 40.5, "mean_absolute_difference_in_changes_between_members_as_percent_of_their_mean_size": 99.1}, "CCSD(T) against ωB97M-V": {"on_each_member's_sign": {"agree": 3, "disagree": 0}, "on_each_pair's_order": {"agree": 3, "disagree": 0}, "mean_difference": 35.9, "mean_absolute_difference_as_percent_of_the_mean_size": 18.0, "mean_absolute_difference_in_changes_between_members_as_percent_of_their_mean_size": 31.1}}}, {"quantity": "the length of the bond that breaks, in Å", "methods_and_checks": ["Relaxed in PBE0-D3(BJ), in the DFT code. On 33 measured gas-phase bond lengths, PBE0-D3(BJ) is off by a mean of 0.009 Å (0.5%), and passes the marks that were set beforehand."], "members": [{"member": "CoCp(CO)(CNMe)", "PBE0-D3(BJ)": 1.763}, {"member": "RhCp(CO)(CNMe)", "PBE0-D3(BJ)": 1.885}, {"member": "IrCp(CO)(CNMe)", "PBE0-D3(BJ)": 1.863}]}]}